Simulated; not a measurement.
{"formula": "Pb2GeF8", "space_group": "C2/m", "property": "band gap under pressure", "method": {"name": "r²SCAN, from cells of slightly less and more volume with the shape and atoms relaxed, at 0 K", "program": "dft", "known_error": "In our tests of r²SCAN on nine mostly stiff crystals without moments, the gap's dE/d ln V was on average 1.0 eV from the measured one and its dE/dP 7 meV per GPa, though a soft crystal's error per GPa can be many times that."}, "notes": ["The slopes leave out spin–orbit coupling, which can change them.", "The remaining notes are on the crystal's structure and ground state.", "Without spin–orbit coupling, the gap in r²SCAN of a halide of Tl or Pb is typically about 10% too narrow.", "With spin–orbit coupling a gap in r²SCAN is usually too narrow, so it needn't be nearer the real one than the gap without."], "caution": "Some of these results are doubtful; see the notes after them.", "values": {"gap_slope_with_pressure_meV_per_GPa": -52.7, "gap_slope_with_log_volume_eV": 2.88, "least_direct_gap_slope_with_log_volume_eV": 1.33, "hydrostatic_bulk_modulus_GPa": 54.6}, "structure": {"cell": {"a": 10.202, "b": 7.461, "c": 4.755, "beta": 108.64}, "sites": [["Pb", "4i", 0.3409, 0, 0.6582], ["Ge", "2a", 0, 0, 0], ["F", "4i", 0.1116, 0, 0.7818], ["F", "4i", 0.4164, 0, 0.1902], ["F", "8j", 0.109, 0.1717, 0.2361]], "relaxed_in": "r²SCAN", "starting_structure": "a calculated one from the Alexandria database"}, "ground_state": {"method": "r²SCAN", "program": "dft", "energy_above_hull_meV_per_atom": 8, "band_gap_eV": 5.17, "band_gap_with_spin_orbit_eV": 4.85, "magnetic_order": "none"}, "notes_on_the_results": {"notes": ["With 2% less and more volume (steps of 0.02 in ln V), and the shape and atoms relaxed, the pressure changes by +1.19 and −1.00 GPa, which is a bulk modulus of 54.6 GPa. Each 1% of volume changes a by 0.33%, b by 0.28% and c by 0.41%, and the angles too.", "The r²SCAN gap changes by −59 meV when squeezed and by +56 meV when stretched, so dE/d ln V is 2.88 eV and dE/dP is −52.7 meV per GPa.", "The least direct gap changes by −26 meV when squeezed and by +27 meV when stretched, so its dE/d ln V is 1.33 eV and its dE/dP is −24.3 meV per GPa.", "In this method a strain lowers the structure's energy, so it is mechanically unstable, and these results are for it with its symmetry kept."]}, "run_times": {"this_property": ["r²SCAN relaxation in a fixed cell, 7 runs (11 atoms, 224 k-points): from 6 s (1 step) to 27 s (5 steps) on 16 vCPUs, summing to 1.7 min.", "r²SCAN single point with band energies, 3 runs (11 atoms, 60 k-points): from 14 s to 15 s (both of those: bands at 72 k-points) on 4 vCPUs (Intel Xeon), summing to 44 s.", "Together these used 30 vCPU-minutes."]}}